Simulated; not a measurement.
{"formula": "Rb2WO4", "space_group": "C2/m", "property": "Bader charges", "method": {"name": "r²SCAN, with Bader's analysis of the density", "program": "our DFT code", "known_error": "In our tests on over 100 crystals, our DFT code's and VASP's mean charges of an element differed by 0.01 e in the median, and by about 0.3 e at most, in perchlorates, where our DFT code's match a calculation with all the electrons."}, "notes": ["A Bader charge is not an oxidation state: in a salt it's usually smaller, and in an alloy it also counts how the atoms share the space.", "Our own script averages the atoms' charges, and gives any maximum of the density on a bond between two like atoms of a non-metal or metalloid to those atoms.", "The values leave out spin–orbit coupling.", "The remaining notes are on the crystal's structure and ground state.", "In a wide-gap oxide of Ti, V, Nb, Ta, Mo or W, the gap in r²SCAN is typically 0 to 15% below the measured edge of absorption, by our tests."], "structure": {"cell": {"a": 12.874, "b": 6.27, "c": 7.874, "beta": 115.82}, "sites": [["Rb", "4i", 0.0104, 0, 0.2368], ["Rb", "4i", 0.3444, 0, 0.2553], ["W", "4i", 0.3257, 0, 0.7774], ["O", "4i", 0.1746, 0, 0.6258], ["O", "4i", 0.4097, 0, 0.6472], ["O", "8j", 0.1421, 0.2681, 0.0782]], "relaxed_in": "r²SCAN", "starting_structure": "a measured one from the Crystallography Open Database"}, "values": {"mean_charges_e": {"Rb": 0.88, "W": 2.87, "O": -1.16}, "mean_basin_volumes_Å3": {"Rb": 26.1, "W": 12.2, "O": 19.4}}, "ground_state": {"method": "r²SCAN", "program": "our DFT code", "energy_above_hull_meV_per_atom": 0, "magnetic_order": "none"}, "run_times": {"this_property": ["Our DFT code, r²SCAN single point with Bader charges (14 atoms, 144 k-points): 10 s on 16 vCPUs (AMD EPYC)."]}}